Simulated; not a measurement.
{"formula": "Yb2Ru3Ga10", "space_group": "P4/mbm", "property": "magnetic moments under pressure", "method": {"name": "r²SCAN, from cells of slightly less and more volume with the shape and atoms relaxed, at 0 K", "program": "dft", "known_error": "In our tests of r²SCAN on three strongly magnetic metals, the net moment's fall with pressure was within 12% of the measured one in two of them, but three times too small in YFe₂, and in 29 crystals whose d ln m/d ln V was 1 or more, another meta-GGA found no magnetic order in half, and typically differed by a factor of two in the rest."}, "notes": ["The values leave out spin–orbit coupling.", "The remaining notes are on the crystal's structure and ground state.", "r²SCAN binds trivalent Yb too weakly, by about 0.6 eV for each Yb atom beyond its usual error, and divalent YbCl₂ by 0.4, in our tests against measurement. It also puts Yb's filled 4f levels too high, which narrows the gap of a compound of divalent Yb or closes it."], "caution": "Some of these results are doubtful; see the notes after them.", "values": {"log_moment_slope_with_log_volume": -0.84, "hydrostatic_bulk_modulus_GPa": 120}, "structure": {"cell": {"a": 8.807, "c": 6.37}, "sites": [["Yb", "4g", 0.1834, 0.6834, 0], ["Ru", "2a", 0, 0, 0], ["Ru", "4h", 0.1799, 0.6799, 0.5], ["Ga", "4f", 0, 0.5, 0.2883], ["Ga", "16l", 0.0599, 0.2063, 0.2927]], "relaxed_in": "r²SCAN", "starting_structure": "a measured one from the Crystallography Open Database"}, "ground_state": {"method": "r²SCAN", "program": "dft", "energy_above_hull_meV_per_atom": 14, "magnetic_order": "antiferromagnetic", "kind_of_order_is_decided_in_this_method": false}, "notes_on_the_results": {"notes": ["With 2% less and more volume (steps of 0.02 in ln V), and the shape and atoms relaxed, in the same magnetic order, the pressure changes by +2.51 and −2.28 GPa, which is a bulk modulus of 120 GPa. Each 1% of volume changes a by 0.30% and c by 0.40%.", "The integral of the spin density's size, which is 0.06 μB per atom, changes by +1.57% when squeezed and by −1.78% when stretched, so d ln m/d ln V is −0.84.", "Its elastic constants didn't settle whether the structure is mechanically stable, and these results are for it with its symmetry kept.", "The remaining notes are on the crystal's structure and ground state.", "The magnetic order is undecided, since the lowest states are too close to rank with confidence. DFT often gives a metal weak moments that the real one lacks, so this one's may not be real.", "Spin–orbit coupling takes the ground state's density of states at the Fermi level from 0.71 to 1.00 per eV per atom. So large a change may come from a sharp peak, and is then unreliable."]}, "run_times": {"this_property": ["r²SCAN relaxation in a fixed cell, 5 runs (60 atoms, 96 k-points, spin-polarised): from 8.3 min (1 step) to 36 min (5 steps) on 16 vCPUs (Intel Xeon), summing to 2.0 h."]}}